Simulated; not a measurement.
{"formula": "NaTlCa2O4", "space_group": "Imma", "property": "refractive index and optical absorption", "method": {"name": "r²SCAN by independent particles, moved to HSE06's gap, without excitons, local fields, phonons or spin–orbit coupling", "program": "dft", "known_error": "In our tests on 54 crystals with direct gaps over 1.2 eV, it missed the refractive index measured below the gap by 3% on average, while Abbe numbers were about a quarter too high, and absorption near the edge was often only half the measured."}, "notes": ["If p, d or f levels of Tl form a band edge, spin–orbit coupling mixes them, which can shrink the spread between polarisations.", "The onsets share the error of HSE06's gap. In our tests on 150 semiconductors to which it gave 1 to 4 eV, HSE06 missed the measured gap by 0.3 eV on average, and was up to about 1 eV too narrow in ionic ones.", "The remaining notes are on the crystal's structure and ground state.", "The gap in r²SCAN is typically 20 to 30% too narrow, by our tests."], "values": {"refractive_index_at_long_wavelengths": 2.03, "electronic_permittivity": 4.1, "refractive_index_at_589_nm": 2.11, "refractive_index_at_589_nm_by_polarisation": {"along a": 2.08, "along b": 2.06, "along c": 2.2}, "birefringence_at_long_wavelengths": 0.118, "birefringence_at_589_nm": 0.136, "abbe_number": 14, "onset_of_direct_absorption_at_1_per_μm_eV": 3.01, "onset_above_band_gap_eV": 0.42, "onset_of_direct_absorption_at_10_per_μm_eV": 3.67, "direct_absorption_at_589_nm_per_μm": 0, "efficiency_of_an_ideal_solar_cell_0.5_μm_thick_by_direct_absorption_percent": 3.7}, "structure": {"cell": {"a": 6.82, "b": 6.846, "c": 9.246}, "sites": [["Na", "4c", 0.25, 0.25, 0.25], ["Tl", "4a", 0, 0, 0], ["Ca", "4b", 0, 0, 0.5], ["Ca", "4d", 0.25, 0.25, 0.75], ["O", "8h", 0, 0.0127, 0.7611], ["O", "8i", 0.2426, 0.25, 0.5012]], "relaxed_in": "r²SCAN", "starting_structure": "a calculated one from the Alexandria database"}, "ground_state": {"method": "r²SCAN", "program": "dft", "energy_above_hull_meV_per_atom": 28, "magnetic_order": "none"}, "notes_on_the_results": {"notes": ["Every transition is moved up by 0.97 eV, which makes the least direct gap 2.97 eV, as in HSE06. The band gap in HSE06 is 2.59 eV, and without phonons nothing is absorbed between the two.", "The transition across r²SCAN's least direct gap, at Γ, is allowed: its Kane energy 2|p|²/m is 1.78 eV, as a mean over polarisations (2.8 along a, 2.6 along b and 0.00 along c). That is summed over the 2 transitions within about 0.03 eV of the lowest.", "Some polarisation reaches 1 per μm at 2.98 eV, and at 3.17 eV all of them do, a spread of 0.18 eV. By axis, it is first reached at 2.98 eV along a, 3.00 eV along b and 3.17 eV along c.", "Up to 10 eV, the mean ε₂, smoothed by 0.1 eV, has peaks of 2.7 at 4.6 eV, 4.3 at 6.2 eV and 4.3 at 8.5 eV.", "Sunlight (AM1.5G) offers 5.2 mA/cm² above the band gap of 2.59 eV, of which a film 500 nm thick on a mirror, with no reflection at its front, absorbs 1.8 by direct transitions. With only the radiative loss of a perfect absorber with that gap, a film's efficiency would be 3.7%. With so indirect a gap a real film also absorbs with a phonon's help, as silicon does, and could be far more efficient."]}, "run_times": {"this_property": ["HSE06 single point with band energies (16 atoms, 48 k-points, bands at 3 k-points): 14 s on 16 vCPUs (AMD EPYC).", "r²SCAN single point with independent-particle optics (16 atoms, 72 k-points, 36-point k-mesh for the optics, 134 bands, k·p interpolation between the k-points): 65 s on 4 vCPUs (Intel Xeon).", "r²SCAN single point with independent-particle optics (16 atoms, 72 k-points, 1 k-point for the optics, 43 empty bands): 19 s on 4 vCPUs (Intel Xeon).", "Together these used 9.3 vCPU-minutes."]}}